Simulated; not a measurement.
{"formula": "NH4CdBr3", "space_group": "Pnma", "property": "infrared spectrum", "method": {"name": "r²SCAN+rVV10, from the harmonic vibrations at Γ and the Born charges, with the response to a field in r²SCAN", "program": "dft", "known_error": "In our tests of r²SCAN on 200 measured infrared and Raman lines of 41 crystals, half of the frequencies were within 1.6% and nine in ten within 7%, soft ones worst, but no intensity was compared with a measurement."}, "notes": ["By symmetry, the optical modes are 17Ag + 10B1g + 17B2g + 10B3g, seen in Raman spectra alone; 16B1u + 9B2u + 16B3u, seen in infrared spectra alone; and 10Au, seen in neither.", "Only a few kinds of bond are examined in naming a mode's motion, so it may also stretch others.", "The lines are at their harmonic, transverse frequencies, and a negative one is imaginary. Stability away from Γ wasn't calculated. Intensities are areas, averaged over directions and for a mole of the formula as it's written. A relative one has the largest as 100, and is null where symmetry forbids the line. Brackets give the direction of the field that is absorbed. Only the main shares of the kinetic energy are given.", "Harmonic stretches of bonds to H lie several per cent above the real ones.", "The remaining notes are on the crystal's structure and ground state.", "The gap in r²SCAN+rVV10 is typically 20 to 30% too narrow, by our tests."], "caution": "Some of these results are doubtful; see the notes after them.", "structure": {"cell": {"a": 9.53, "b": 4.134, "c": 15.418}, "sites": [["N", "4c", 0.0512, 0.25, 0.1743], ["H", "4c", 0.0801, 0.25, 0.1104], ["H", "4c", 0.1381, 0.25, 0.2134], ["H", "8d", -0.011, 0.0517, 0.1868], ["Cd", "4c", 0.3372, 0.25, 0.9443], ["Br", "4c", 0.2198, 0.25, 0.7854], ["Br", "4c", 0.3321, 0.25, 0.5055], ["Br", "4c", 0.475, 0.25, 0.1047]], "relaxed_in": "r²SCAN+rVV10", "starting_structure": "a calculated one from the Materials Project"}, "values": {"infrared_active_lines": 41, "strongest_line_cm-1": null, "as_calculated_for_the_unstable_structure": {"strongest_line_cm-1": 3258, "its_intensity_km_per_mol": 864, "total_intensity_km_per_mol": 4744, "highest_polar_longitudinal_frequency_cm-1": 3443, "lines": [{"frequency_cm-1": -160, "symmetry": "B2u (∥ b)", "relative_intensity": 0, "raman_active": false, "kinetic_energy": "H 99%", "motion": "turns NH₄ groups"}, {"frequency_cm-1": -159, "symmetry": "B1g", "relative_intensity": null, "raman_active": true, "kinetic_energy": "H 99%", "motion": "turns NH₄ groups"}, {"frequency_cm-1": -146, "symmetry": "Au", "relative_intensity": null, "raman_active": false, "kinetic_energy": "H 99%", "motion": "turns NH₄ groups"}, {"frequency_cm-1": -145, "symmetry": "B3g", "relative_intensity": null, "raman_active": true, "kinetic_energy": "H 99%", "motion": "turns NH₄ groups"}, {"frequency_cm-1": 26, "symmetry": "Au", "relative_intensity": null, "raman_active": false, "kinetic_energy": "Br 53%, Cd 46%"}, {"frequency_cm-1": 28, "symmetry": "B1u (∥ c)", "relative_intensity": 0, "raman_active": false, "kinetic_energy": "Br 61%, Cd 38%"}, {"frequency_cm-1": 40, "symmetry": "Ag", "relative_intensity": null, "raman_active": true, "kinetic_energy": "Br 62%, Cd 34%"}, {"frequency_cm-1": 41, "symmetry": "B3u (∥ a)", "relative_intensity": 0, "raman_active": false, "kinetic_energy": "Br 59%, Cd 40%"}, {"frequency_cm-1": 42, "symmetry": "B2g", "relative_intensity": null, "raman_active": true, "kinetic_energy": "Br 53%, Cd 46%"}, {"frequency_cm-1": 44, "symmetry": "B1g", "relative_intensity": null, "raman_active": true, "kinetic_energy": "Br 78%"}, {"frequency_cm-1": 48, "symmetry": "B1g", "relative_intensity": null, "raman_active": true, "kinetic_energy": "Cd 66%, Br 32%"}, {"frequency_cm-1": 48, "symmetry": "B3g", "relative_intensity": null, "raman_active": true, "kinetic_energy": "Cd 66%, Br 34%"}, {"frequency_cm-1": 49, "symmetry": "Ag", "relative_intensity": null, "raman_active": true, "kinetic_energy": "Br 68%, Cd 18%"}, {"frequency_cm-1": 52, "symmetry": "B2u (∥ b)", "relative_intensity": 0, "raman_active": false, "kinetic_energy": "Br 64%, Cd 20%"}, {"frequency_cm-1": 56, "symmetry": "B3u (∥ a)", "relative_intensity": 0, "raman_active": false, "kinetic_energy": "Br 87%"}, {"frequency_cm-1": 63, "symmetry": "B1u (∥ c)", "relative_intensity": 0, "raman_active": false, "kinetic_energy": "Br 84%"}, {"frequency_cm-1": 67, "symmetry": "Ag", "relative_intensity": null, "raman_active": true, "kinetic_energy": "Br 64%, Cd 34%"}, {"frequency_cm-1": 70, "symmetry": "B3g", "relative_intensity": null, "raman_active": true, "kinetic_energy": "Br 90%"}, {"frequency_cm-1": 70, "symmetry": "B2g", "relative_intensity": null, "raman_active": true, "kinetic_energy": "Br 60%, Cd 39%"}, {"frequency_cm-1": 70, "symmetry": "Au", "relative_intensity": null, "raman_active": false, "kinetic_energy": "Br 91%"}, {"frequency_cm-1": 72, "symmetry": "B2g", "relative_intensity": null, "raman_active": true, "kinetic_energy": "Br 80%, Cd 18%"}, {"frequency_cm-1": 73, "symmetry": "Ag", "relative_intensity": null, "raman_active": true, "kinetic_energy": "Br 82%, Cd 15%"}, {"frequency_cm-1": 73, "symmetry": "B3u (∥ a)", "relative_intensity": 0, "raman_active": false, "kinetic_energy": "Br 75%"}, {"frequency_cm-1": 77, "symmetry": "B2u (∥ b)", "relative_intensity": 0, "raman_active": false, "kinetic_energy": "Br 96%", "motion": "stretches Cd–Br"}, {"frequency_cm-1": 78, "symmetry": "Au", "relative_intensity": null, "raman_active": false, "kinetic_energy": "Br 95%", "motion": "stretches Cd–Br"}, {"frequency_cm-1": 78, "symmetry": "B1g", "relative_intensity": null, "raman_active": true, "kinetic_energy": "Br 88%", "motion": "stretches Cd–Br"}, {"frequency_cm-1": 80, "symmetry": "B3g", "relative_intensity": null, "raman_active": true, "kinetic_energy": "Br 99%", "motion": "stretches Cd–Br"}, {"frequency_cm-1": 85, "symmetry": "B2g", "relative_intensity": null, "raman_active": true, "kinetic_energy": "Br 86%"}, {"frequency_cm-1": 93, "symmetry": "B1u (∥ c)", "relative_intensity": 0, "raman_active": false, "kinetic_energy": "Br 84%"}, {"frequency_cm-1": 93, "symmetry": "B2u (∥ b)", "relative_intensity": 34, "raman_active": false, "kinetic_energy": "H 60%, N 16%"}, {"frequency_cm-1": 100, "symmetry": "B1g", "relative_intensity": null, "raman_active": true, "kinetic_energy": "H 60%, Br 26%", "motion": "turns NH₄ groups"}, {"frequency_cm-1": 103, "symmetry": "B3u (∥ a)", "relative_intensity": 1, "raman_active": false, "kinetic_energy": "Br 96%", "motion": "stretches Cd–Br"}, {"frequency_cm-1": 107, "symmetry": "Ag", "relative_intensity": null, "raman_active": true, "kinetic_energy": "Br 88%"}, {"frequency_cm-1": 107, "symmetry": "B2g", "relative_intensity": null, "raman_active": true, "kinetic_energy": "Br 89%"}, {"frequency_cm-1": 108, "symmetry": "Au", "relative_intensity": null, "raman_active": false, "kinetic_energy": "Br 38%, Cd 32%, H 19%", "motion": "stretches Cd–Br"}, {"frequency_cm-1": 111, "symmetry": "B1u (∥ c)", "relative_intensity": 0, "raman_active": false, "kinetic_energy": "Br 88%", "motion": "stretches Cd–Br"}, {"frequency_cm-1": 111, "symmetry": "B3g", "relative_intensity": null, "raman_active": true, "kinetic_energy": "H 54%, N 37%"}, {"frequency_cm-1": 112, "symmetry": "B2u (∥ b)", "relative_intensity": 3, "raman_active": false, "kinetic_energy": "Br 52%, Cd 37%", "motion": "stretches Cd–Br"}, {"frequency_cm-1": 112, "symmetry": "Au", "relative_intensity": null, "raman_active": false, "kinetic_energy": "H 36%, N 29%, Br 21%"}, {"frequency_cm-1": 122, "symmetry": "B1g", "relative_intensity": null, "raman_active": true, "kinetic_energy": "Br 65%, Cd 33%", "motion": "stretches Cd–Br"}, {"frequency_cm-1": 123, "symmetry": "B3g", "relative_intensity": null, "raman_active": true, "kinetic_energy": "Br 66%, Cd 32%", "motion": "stretches Cd–Br"}, {"frequency_cm-1": 125, "symmetry": "B3u (∥ a)", "relative_intensity": 12, "raman_active": false, "kinetic_energy": "Cd 50%, Br 43%", "motion": "stretches Cd–Br"}, {"frequency_cm-1": 131, "symmetry": "B2g", "relative_intensity": null, "raman_active": true, "kinetic_energy": "Br 81%", "motion": "stretches Cd–Br"}, {"frequency_cm-1": 132, "symmetry": "B1u (∥ c)", "relative_intensity": 0, "raman_active": false, "kinetic_energy": "Br 73%, Cd 23%", "motion": "stretches Cd–Br"}, {"frequency_cm-1": 139, "symmetry": "B3u (∥ a)", "relative_intensity": 0, "raman_active": false, "kinetic_energy": "Br 83%", "motion": "stretches Cd–Br"}, {"frequency_cm-1": 140, "symmetry": "Ag", "relative_intensity": null, "raman_active": true, "kinetic_energy": "Br 74%, Cd 18%", "motion": "stretches Cd–Br"}, {"frequency_cm-1": 140, "symmetry": "B1u (∥ c)", "relative_intensity": 0, "raman_active": false, "kinetic_energy": "Br 70%, Cd 25%", "motion": "stretches Cd–Br"}, {"frequency_cm-1": 144, "symmetry": "Ag", "relative_intensity": null, "raman_active": true, "kinetic_energy": "Br 79%", "motion": "stretches Cd–Br"}, {"frequency_cm-1": 147, "symmetry": "B2g", "relative_intensity": null, "raman_active": true, "kinetic_energy": "Br 69%, Cd 31%", "motion": "stretches Cd–Br"}, {"frequency_cm-1": 150, "symmetry": "B1u (∥ c)", "relative_intensity": 15, "raman_active": false, "kinetic_energy": "Br 42%, Cd 32%, N 19%", "motion": "stretches Cd–Br"}, {"frequency_cm-1": 156, "symmetry": "B3u (∥ a)", "relative_intensity": 0, "raman_active": false, "kinetic_energy": "Br 41%, N 38%"}, {"frequency_cm-1": 157, "symmetry": "B1u (∥ c)", "relative_intensity": 1, "raman_active": false, "kinetic_energy": "N 44%, Br 25%, H 17%", "motion": "shifts NH₄ groups"}, {"frequency_cm-1": 161, "symmetry": "Ag", "relative_intensity": null, "raman_active": true, "kinetic_energy": "N 55%, H 24%", "motion": "shifts NH₄ groups"}, {"frequency_cm-1": 161, "symmetry": "Ag", "relative_intensity": null, "raman_active": true, "kinetic_energy": "Br 54%, Cd 43%", "motion": "stretches Cd–Br"}, {"frequency_cm-1": 168, "symmetry": "B2g", "relative_intensity": null, "raman_active": true, "kinetic_energy": "Br 54%, Cd 36%", "motion": "stretches Cd–Br"}, {"frequency_cm-1": 179, "symmetry": "B3u (∥ a)", "relative_intensity": 2, "raman_active": false, "kinetic_energy": "Cd 43%, Br 33%, N 18%", "motion": "stretches Cd–Br"}, {"frequency_cm-1": 180, "symmetry": "B2g", "relative_intensity": null, "raman_active": true, "kinetic_energy": "N 51%, H 32%", "motion": "shifts NH₄ groups"}, {"frequency_cm-1": 182, "symmetry": "B2u (∥ b)", "relative_intensity": 1, "raman_active": false, "kinetic_energy": "H 47%, N 43%", "motion": "shifts NH₄ groups"}, {"frequency_cm-1": 182, "symmetry": "B1g", "relative_intensity": null, "raman_active": true, "kinetic_energy": "H 47%, N 43%", "motion": "shifts NH₄ groups"}, {"frequency_cm-1": 183, "symmetry": "Au", "relative_intensity": null, "raman_active": false, "kinetic_energy": "H 66%, N 32%", "motion": "turns NH₄ groups"}, {"frequency_cm-1": 183, "symmetry": "B3g", "relative_intensity": null, "raman_active": true, "kinetic_energy": "H 65%, N 33%", "motion": "turns NH₄ groups"}, {"frequency_cm-1": 188, "symmetry": "Ag", "relative_intensity": null, "raman_active": true, "kinetic_energy": "N 59%, H 21%, Br 18%", "motion": "shifts NH₄ groups"}, {"frequency_cm-1": 192, "symmetry": "B3u (∥ a)", "relative_intensity": 12, "raman_active": false, "kinetic_energy": "N 61%, H 19%, Br 17%", "motion": "shifts NH₄ groups"}, {"frequency_cm-1": 199, "symmetry": "B2g", "relative_intensity": null, "raman_active": true, "kinetic_energy": "N 49%, H 33%", "motion": "shifts NH₄ groups"}, {"frequency_cm-1": 208, "symmetry": "B1u (∥ c)", "relative_intensity": 0, "raman_active": false, "kinetic_energy": "H 60%, N 31%"}, {"frequency_cm-1": 211, "symmetry": "Ag", "relative_intensity": null, "raman_active": true, "kinetic_energy": "H 89%", "motion": "turns NH₄ groups"}, {"frequency_cm-1": 213, "symmetry": "B3u (∥ a)", "relative_intensity": 0, "raman_active": false, "kinetic_energy": "H 93%", "motion": "turns NH₄ groups"}, {"frequency_cm-1": 216, "symmetry": "B1u (∥ c)", "relative_intensity": 0, "raman_active": false, "kinetic_energy": "H 54%, N 43%"}, {"frequency_cm-1": 216, "symmetry": "B2g", "relative_intensity": null, "raman_active": true, "kinetic_energy": "H 70%, N 28%", "motion": "turns NH₄ groups"}, {"frequency_cm-1": 1349, "symmetry": "B3g", "relative_intensity": null, "raman_active": true, "kinetic_energy": "H 85%", "motion": "bends NH₄ groups"}, {"frequency_cm-1": 1349, "symmetry": "Au", "relative_intensity": null, "raman_active": false, "kinetic_energy": "H 85%", "motion": "bends NH₄ groups"}, {"frequency_cm-1": 1357, "symmetry": "B2u (∥ b)", "relative_intensity": 41, "raman_active": false, "kinetic_energy": "H 85%", "motion": "bends NH₄ groups"}, {"frequency_cm-1": 1358, "symmetry": "B1g", "relative_intensity": null, "raman_active": true, "kinetic_energy": "H 85%", "motion": "bends NH₄ groups"}, {"frequency_cm-1": 1454, "symmetry": "Ag", "relative_intensity": null, "raman_active": true, "kinetic_energy": "H 86%", "motion": "bends NH₄ groups"}, {"frequency_cm-1": 1456, "symmetry": "B2g", "relative_intensity": null, "raman_active": true, "kinetic_energy": "H 86%", "motion": "bends NH₄ groups"}, {"frequency_cm-1": 1460, "symmetry": "B3u (∥ a)", "relative_intensity": 21, "raman_active": false, "kinetic_energy": "H 86%", "motion": "bends NH₄ groups"}, {"frequency_cm-1": 1460, "symmetry": "B1u (∥ c)", "relative_intensity": 22, "raman_active": false, "kinetic_energy": "H 86%", "motion": "bends NH₄ groups"}, {"frequency_cm-1": 1461, "symmetry": "B3u (∥ a)", "relative_intensity": 29, "raman_active": false, "kinetic_energy": "H 86%", "motion": "bends NH₄ groups"}, {"frequency_cm-1": 1461, "symmetry": "Ag", "relative_intensity": null, "raman_active": true, "kinetic_energy": "H 87%", "motion": "bends NH₄ groups"}, {"frequency_cm-1": 1465, "symmetry": "B1u (∥ c)", "relative_intensity": 0, "raman_active": false, "kinetic_energy": "H 87%", "motion": "bends NH₄ groups"}, {"frequency_cm-1": 1467, "symmetry": "B2g", "relative_intensity": null, "raman_active": true, "kinetic_energy": "H 87%", "motion": "bends NH₄ groups"}, {"frequency_cm-1": 1645, "symmetry": "B3g", "relative_intensity": null, "raman_active": true, "kinetic_energy": "H 100%", "motion": "bends NH₄ groups"}, {"frequency_cm-1": 1645, "symmetry": "Au", "relative_intensity": null, "raman_active": false, "kinetic_energy": "H 100%", "motion": "bends NH₄ groups"}, {"frequency_cm-1": 1649, "symmetry": "B1g", "relative_intensity": null, "raman_active": true, "kinetic_energy": "H 100%", "motion": "bends NH₄ groups"}, {"frequency_cm-1": 1649, "symmetry": "B2u (∥ b)", "relative_intensity": 0, "raman_active": false, "kinetic_energy": "H 100%", "motion": "bends NH₄ groups"}, {"frequency_cm-1": 1702, "symmetry": "Ag", "relative_intensity": null, "raman_active": true, "kinetic_energy": "H 100%", "motion": "bends NH₄ groups"}, {"frequency_cm-1": 1702, "symmetry": "B3u (∥ a)", "relative_intensity": 4, "raman_active": false, "kinetic_energy": "H 100%", "motion": "bends NH₄ groups"}, {"frequency_cm-1": 1708, "symmetry": "B2g", "relative_intensity": null, "raman_active": true, "kinetic_energy": "H 100%", "motion": "bends NH₄ groups"}, {"frequency_cm-1": 1708, "symmetry": "B1u (∥ c)", "relative_intensity": 0, "raman_active": false, "kinetic_energy": "H 100%", "motion": "bends NH₄ groups"}, {"frequency_cm-1": 3254, "symmetry": "Ag", "relative_intensity": null, "raman_active": true, "kinetic_energy": "H 98%", "motion": "stretches N–H"}, {"frequency_cm-1": 3254, "symmetry": "B3u (∥ a)", "relative_intensity": 83, "raman_active": false, "kinetic_energy": "H 98%", "motion": "stretches N–H"}, {"frequency_cm-1": 3258, "symmetry": "Au", "relative_intensity": null, "raman_active": false, "kinetic_energy": "H 91%", "motion": "stretches N–H antisymmetrically"}, {"frequency_cm-1": 3258, "symmetry": "B3g", "relative_intensity": null, "raman_active": true, "kinetic_energy": "H 91%", "motion": "stretches N–H antisymmetrically"}, {"frequency_cm-1": 3258, "symmetry": "B2u (∥ b)", "relative_intensity": 100, "raman_active": false, "kinetic_energy": "H 91%", "motion": "stretches N–H antisymmetrically"}, {"frequency_cm-1": 3258, "symmetry": "B1g", "relative_intensity": null, "raman_active": true, "kinetic_energy": "H 91%", "motion": "stretches N–H antisymmetrically"}, {"frequency_cm-1": 3263, "symmetry": "B2g", "relative_intensity": null, "raman_active": true, "kinetic_energy": "H 99%", "motion": "stretches N–H"}, {"frequency_cm-1": 3263, "symmetry": "B1u (∥ c)", "relative_intensity": 1, "raman_active": false, "kinetic_energy": "H 99%", "motion": "stretches N–H"}, {"frequency_cm-1": 3378, "symmetry": "Ag", "relative_intensity": null, "raman_active": true, "kinetic_energy": "H 93%", "motion": "stretches N–H antisymmetrically"}, {"frequency_cm-1": 3378, "symmetry": "B3u (∥ a)", "relative_intensity": 91, "raman_active": false, "kinetic_energy": "H 93%", "motion": "stretches N–H antisymmetrically"}, {"frequency_cm-1": 3395, "symmetry": "B2g", "relative_intensity": null, "raman_active": true, "kinetic_energy": "H 93%", "motion": "stretches N–H antisymmetrically"}, {"frequency_cm-1": 3397, "symmetry": "B1u (∥ c)", "relative_intensity": 4, "raman_active": false, "kinetic_energy": "H 92%", "motion": "stretches N–H antisymmetrically"}, {"frequency_cm-1": 3435, "symmetry": "B1u (∥ c)", "relative_intensity": 63, "raman_active": false, "kinetic_energy": "H 92%", "motion": "stretches N–H antisymmetrically"}, {"frequency_cm-1": 3439, "symmetry": "Ag", "relative_intensity": null, "raman_active": true, "kinetic_energy": "H 92%", "motion": "stretches N–H antisymmetrically"}, {"frequency_cm-1": 3442, "symmetry": "B2g", "relative_intensity": null, "raman_active": true, "kinetic_energy": "H 92%", "motion": "stretches N–H antisymmetrically"}, {"frequency_cm-1": 3442, "symmetry": "B3u (∥ a)", "relative_intensity": 5, "raman_active": false, "kinetic_energy": "H 92%", "motion": "stretches N–H antisymmetrically"}]}}, "ground_state": {"method": "r²SCAN+rVV10", "program": "dft", "energy_above_hull_meV_per_atom": 0, "magnetic_order": "none"}, "notes_on_the_results": {"notes": ["The second strongest line, at 3378 cm⁻¹, is 91% as strong as the strongest, so a small error could make them change places. No line or strength counts as a value, since the structure is unstable.", "The Born charges, as means over directions and each element's atoms, are −0.83 for N, 0.54 for H, 2.40 for Cd and −1.24 for Br. A line's dipole needn't follow from the mean Born charges, since their principal values run from 0.28 to 1.07 for H, from 1.93 to 2.81 for Cd and from −1.70 to −0.76 for Br.", "An imaginary frequency means that in r²SCAN+rVV10 the crystal would distort along that vibration. Moving the atoms along the vibration at 160i cm⁻¹ would lower the space group to Pna2_1."]}, "run_times": {"this_property": ["r²SCAN+rVV10 finite-difference Γ-point phonons with their ground state (36 atoms, 16 k-points): 2.3 min on 16 vCPUs (AMD EPYC).", "r²SCAN DFPT permittivity and Born charges with their ground state (36 atoms, 16 k-points, further k-points of its own for the field's response): 36 s on 16 vCPUs (AMD EPYC).", "Together these used 47 vCPU-minutes."]}}